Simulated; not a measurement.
{"formula": "Mn3In2I8", "space_group": "C2/m", "property": "relaxed structure and formation energy", "method": {"name": "r²SCAN+U+rVV10 (U = 1.7 eV on Mn)", "program": "our DFT code", "known_error": "On oxides and halides with a U in our tests, it missed measured formation enthalpies by 0.03 eV per atom and volumes by 2% on average. Its competing phases and elements may have used any of our builds. Put on one zero, their energies agreed within 0.13 meV per atom in nine of ten, but about one magnetic run in fifty ended in another state."}, "notes": ["A learned potential took the relaxation's first steps, and DFT finished it. No distortion of lower symmetry was looked for, except any that an order of spins or orbitals brings, so the crystal may be unstable against one.", "The values with spin–orbit coupling rest on a further run, with no atom moved and the spins started along c. All the others leave it out. In our tests on six compounds, our DFT code and VASP differed by 0.01 eV per atom on average in the coupling's effect on the formation energy.", "The hull is built from a list of measured and predicted phases of these elements, in the same method. Most of those were relaxed by a learned potential and then loosely by DFT, which in a few left the potential's cell as it was.", "The energies of the metals with a U, and of O₂, F₂ and Cl₂, each have a shift that is fitted to measured formation enthalpies.", "A label such as Mn1 counts that element's sites, in the structure's order.", "The formation energy is relative to Mn's fitted energy, fcc In and solid I₂.", "Our list of phases has no other structure of this formula, so none was compared.", "Its gap is called direct or indirect in the zone of the magnetic cell, which is twice as large as the crystal's primitive cell and folds its bands.", "In our tests on five chlorides and bromides, the gap in r²SCAN with a U was up to 1.5 eV too narrow.", "r²SCAN+U+rVV10 can choose the wrong magnetic order, or give one to a crystal that really has none."], "values": {"formation_energy_eV_per_atom": -0.68, "energy_above_hull_meV_per_atom": 68, "band_gap_eV": 1.87, "gap_is_direct": false, "least_direct_gap_eV": 1.99, "density_g_per_cm3": 4.74, "volume_Å3_per_atom": 38.02, "magnetic_order": "antiferromagnetic", "kind_of_order_is_decided_in_this_method": true, "net_moment_μB_per_formula_unit": 0.0, "formation_energy_with_spin_orbit_eV_per_atom": -0.662, "band_gap_with_spin_orbit_eV": 1.81, "dimensions_of_bonding": 3, "is_polar": false, "nearest_neighbours_Å": {"Mn–I": 2.89, "In–I": 3.25}, "neighbours": {"Mn1": "6 I (4 at 2.89 and 2 at 2.97 Å) [MnI₆ octahedron, angles 87 to 93°]", "Mn2": "6 I (2 at 2.89, 2 at 2.90 and 2 at 2.99 Å) [MnI₆ octahedron, angles 86 to 95°]", "In": "6 I at 3.25 to 3.64 Å [InI₆ octahedron, uneven bonds, angles 72 to 102°]", "I1": "3 Mn (1 at 2.97 and 2 at 2.99 Å) and 1 In at 3.64 Å", "I2": "2 Mn at 2.90 Å (93° apart) and 1 In at 3.25 Å", "I3": "2 Mn at 2.89 Å (95° apart) and 2 In at 3.34 and 3.48 Å"}, "lowest_mixture_of_other_formulas": [{"formula": "MnI2", "space_group": "P-3m1", "share_of_atoms": 0.692, "formation_energy_eV_per_atom": -0.848, "structure_is_from": "the Materials Project"}, {"formula": "InI", "space_group": "Cmcm", "share_of_atoms": 0.308, "formation_energy_eV_per_atom": -0.522, "structure_is_from": "the Materials Project"}], "energy_above_that_mixture_meV_per_atom": 68}, "structure": {"cell": {"a": 15.695, "b": 8.536, "c": 7.379, "beta": 90.39}, "sites": [["Mn", "2a", 0, 0, 0], ["Mn", "4h", 0, 0.2547, 0.5], ["In", "4i", 0.2661, 0, 0.9838], ["I", "4i", 0.1052, 0, 0.3364], ["I", "4i", 0.3885, 0, 0.6295], ["I", "8j", 0.1018, 0.2396, 0.8281]], "relaxed_in": "r²SCAN+U+rVV10 (U = 1.7 eV on Mn)", "before_relaxation": {"source": "a calculated one from the Alexandria database", "space_group": "C2/m", "cell": {"a": 16.032, "b": 8.675, "c": 7.383, "beta": 90.99}, "sites": [["Mn", "2a", 0, 0, 0], ["Mn", "4h", 0, 0.2557, 0.5], ["In", "4i", 0.2688, 0, 0.9827], ["I", "4i", 0.1003, 0, 0.3341], ["I", "4i", 0.3941, 0, 0.6277], ["I", "8j", 0.1009, 0.2346, 0.8278]]}}, "notes_on_the_results": {"notes": ["Through its 6 I, Mn1 shares faces with 2 In, edges with 4 Mn, and corners with 4 In. Through its 6 I, Mn2 shares edges with 4 Mn, and corners with 8 In. Through its 6 I, In shares a face with 1 Mn, edges with 2 In, and corners with 10 Mn.", "Occupations of the d shells' natural orbitals, out of 1 for each spin, with U = 1.7 eV on Mn: Mn1, majority 1.00 × 5 and minority 0.12, 0.11, 0.03, 0.02 × 2; Mn2, majority 1.00 × 5 and minority 0.11, 0.10, 0.02 × 3."]}, "run_times": {"relaxation_and_ground_state": ["The learned potential PET-OMat, first guess at the structure, which DFT may not use (13 atoms): 6 s on 4 vCPUs (AMD EPYC).", "Our DFT code, r²SCAN+U+rVV10 single point, 4 runs (13 atoms, 24 k-points, spin-polarised): from 23 s to 32 s (light settings) on 4 vCPUs, summing to 1.8 min.", "Our DFT code, r²SCAN+U+rVV10 single point, 15 runs (spin-polarised, light settings): from 6 s (26 atoms, 12 k-points) to 28 s (26 atoms, 18 k-points) on 16 vCPUs, summing to 3.5 min.", "Our DFT code, r²SCAN+U+rVV10 relaxation, 5 runs (spin-polarised): from 24 s (13 atoms, 24 k-points, 7 steps) to 61 s (13 atoms, 96 k-points, 3 steps) on 16 vCPUs (Intel Xeon), summing to 3.2 min.", "Our DFT code, r²SCAN+U+rVV10 single point with band energies, 4 runs (26 atoms, spin-polarised): from 31 s (8 k-points, bands at 13 k-points) to 91 s (48 k-points, bands at 46 k-points) on 16 vCPUs (Intel Xeon), summing to 4.0 min.", "Our DFT code, r²SCAN+U+rVV10+SOC single point with band energies (26 atoms, 8 k-points, bands at 13 k-points): 96 s on 16 vCPUs (Intel Xeon).", "Together these used 3.4 vCPU-hours."]}}